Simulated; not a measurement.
{"formula": "MgAg3", "space_group": "Pm-3m", "property": "electron–phonon coupling and superconductivity", "method": {"name": "Harmonic phonons and their coupling to the electrons by linear response in r²SCAN, without spin–orbit coupling, and then the isotropic Eliashberg equations, with an assumed μ* of 0.13, the conventional value (arXiv:cond-mat/9604124), which we take at the phonons' root mean square energy", "program": "dft", "known_error": "In our tests on 39 superconductors it gave 0.3 to 5.5 times the measured transition temperature, and typically 1.3 times, on 20 its λ was typically 1.5 times the value inferred from experiment, and a few metals that hardly superconduct, or don't, got transitions of up to 12 K."}, "notes": ["The mesh of phonons stands for a supercell 12 Å wide. The electrons' smearing of 0.4 eV, with which the phonons were calculated, can hide a weak charge-density wave. For the sums over the Fermi surface, the phonons and their coupling were interpolated onto a much denser mesh.", "A transition temperature of zero means that none was found down to 0.1 K."], "caution": "Some of these results are doubtful; see the notes after them.", "structure": {"cell": {"a": 4.118}, "sites": [["Mg", "1a", 0, 0, 0], ["Ag", "3c", 0, 0.5, 0.5]], "relaxed_in": "r²SCAN", "starting_structure": "a calculated one from the Materials Project"}, "values": {"electron_phonon_coupling_lambda": 0.2, "lambda_by_the_element_that_moves": {"Mg": 0.05, "Ag": 0.15}, "three_lowest_branches_share_of_lambda_percent": 34, "most_strongly_coupled_share_of_the_zone_that_gives_half_of_lambda_percent": 44, "superconducting_temperature_K": 0.0, "superconducting_temperature_at_other_mu_star_K": {"0.10": 0, "0.16": 0}, "superconducting_temperature_anisotropic_K": 0.0, "sommerfeld_coefficient_with_phonon_enhancement_mJ_per_K2_per_mol_of_formula_units": 3.1, "states_of_both_spins_at_fermi_level_per_eV_per_atom": 0.28, "plasma_energy_eV": 9.0, "root_mean_square_fermi_speed_1e6_m_per_s": 1.39, "coupling_weighted_logarithmic_mean_phonon_energy_meV": 13, "coupling_weighted_root_mean_square_phonon_energy_meV": 16, "lambda_times_mean_square_phonon_energy_meV2": 53, "phonon_energy_below_which_half_of_lambda_lies_meV": 12, "highest_phonon_energy_meV": 27}, "ground_state": {"method": "r²SCAN", "program": "dft", "energy_above_hull_meV_per_atom": 5, "magnetic_order": "none"}, "notes_on_the_results": {"notes": ["With an eighth of the points on the mesh for the Fermi surface, λ comes out within 1%. The full mesh's density of states is within 3% of the converged one. The phonons' own mesh wasn't refined. The phonons were calculated directly at none of the wavevectors that would double the primitive cell, so an instability there could be missed.", "The remaining notes are on the crystal's structure and ground state.", "The crystal lies 5 meV per atom above another structure of this formula, one built by analogy with a form of MgAu₃, in space group Cmcm."]}, "run_times": {"this_property": ["r²SCAN single point (4 atoms, 128 k-points): 3 s on 4 vCPUs (AMD EPYC).", "r²SCAN relaxation, 2 runs (4 atoms, 4 steps): 8 s (9×9×9 k-mesh) and 18 s (3,456 k-points) on 4 vCPUs (Intel Xeon).", "r²SCAN DFPT electron–phonon coupling with its ground state, Boltzmann resistivity and Eliashberg equations (4 atoms, 9×9×9 k-mesh, 3×3×3 q-mesh, 24×24×24 fine k- and q-mesh): 2.0 min on 16 vCPUs (AMD EPYC).", "Together these used 34 vCPU-minutes."]}}